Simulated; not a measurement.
{"formula": "Sc5TiAl4", "space_group": "P4/mmm", "property": "altermagnetism and spin splitting", "method": {"name": "r²SCAN", "program": "dft", "known_error": "Its classing of a given order agreed with a second analysis for all 137 antiferromagnets in our tests, so it is as sure as the calculated order and structure."}, "notes": ["In the calculated order, spins are opposed in all of the Ti–Ti pairs at 3.36 Å and in none at 4.75 Å. The real crystal's pattern can be another."], "caution": "The crystal's structure or ground state is in some doubt; see the notes after the results.", "structure": {"cell": {"a": 3.36, "c": 17.388}, "sites": [["Sc", "1a", 0, 0, 0], ["Sc", "2g", 0, 0, 0.1953], ["Sc", "2g", 0, 0, 0.3929], ["Ti", "1d", 0.5, 0.5, 0.5], ["Al", "2h", 0.5, 0.5, 0.0975], ["Al", "2h", 0.5, 0.5, 0.2948]], "relaxed_in": "r²SCAN", "starting_structure": "a calculated one from the Alexandria database"}, "values": {"is_altermagnet": false, "largest_spin_moment_within_a_sphere_μB": 1.24}, "ground_state": {"method": "r²SCAN", "program": "dft", "energy_above_hull_meV_per_atom": 40, "magnetic_order": "antiferromagnetic"}, "notes_on_the_results": {"notes": ["It isn't an altermagnet, since a translation takes one spin's atoms to the other's, which makes the two spins' bands the same at every k-point. None of the orders that were searched is one.", "The remaining notes are on the crystal's structure and ground state.", "Only some starts reach its moments, and DFT often gives such a metal moments that the real one lacks, so this one's may not be real."]}}